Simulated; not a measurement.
{"material": "Cr(110) on HfO₂(210) (polar orthorhombic hafnia structure)", "family": "metal films on oxides and halides", "design": {"metal": "Cr(110)", "substrate": "o-HfO2(210)"}, "interface": "Cr(110) on HfO₂(210) (polar orthorhombic hafnia structure)", "metal_structure": "bcc", "model": "A clean film on a clean face, at 0 K. It is strained to a common cell with at least six of its atoms to a layer, and never to a smaller one or a multiple of that, even where the two lattices match, so it usually meets the face at many different sites. The work of adhesion is the work to part them, or twice the metal's surface energy if that is less. The contact angle follows from it by the Young–Dupré equation.", "method": "r²SCAN+rVV10 with PAW at 450 eV, in our DFT code. The learned potential PET-MAD searched for the face's reconstruction and the film's placing, and DFT relaxed the lowest that it found, with the ceramic's lower half held and the film's outer layers rigid. There is no dipole correction. Each material's crystal and surface energy, and an insulator's band edges, were calculated once beforehand, and aren't among this design's timed runs.", "check_against_measurements": {"summary": "The work of adhesion was compared with published wetting, mostly read at second hand (Harding 1970, Ogino 1973, Li 1992, Gladkikh 2015, and others). Nearly all is of liquid drops, whose works were divided by 0.78, the median ratio of the liquids' measured tensions to the calculated surface energies. On 46 pairs, changes were 0.73 J/m² off, against 0.84 for predicting none, but changes of substrate alone were no better than predicting none, and Fe, Co and Ni on silica came out about 1 J/m² too low. So the least change is supported only for a change of metal. A single contact angle, fitted to all pairs, does better, at 0.60. Pairs that reacted in the laboratory were left out, though some are allowed here, such as Ti on MgO. The angle was not scored, and the height and the barrier are unchecked. Three pairs that were found later, on Y₂O₃ and BaTiO₃, were missed by 0.4 to 0.6 J/m², and leave those figures nearly as they are. Only 16 of the listed crystals were compared, so the rest are unchecked, as are films of Sb, Bi and compounds.", "properties": {"work of adhesion": {"bar": "missed, with an error in a change of 0.73 J/m² where at most 0.45 was allowed, and 73% of signs right where 80% were needed", "least_change_taken_as_resolved": "0.8 J/m²"}}, "failed": {"a work of adhesion's change between two substrates": "an error in a change of 0.68 J/m², against a bar of 0.45 and 0.60 for predicting no change"}}, "warnings": ["This method makes chromium far too magnetic, with 2.4 to 2.8 μB inside test films and a lattice constant of 2.945 Å in our DFT code, and 2.7 μB and 2.950 Å for the crystal in VASP, against a measured 0.62 μB and 2.884 Å (as quoted by Harris-Lee et al. 2021, arXiv:2103.02532). Held nonmagnetic, in cells of other strains, its surface energy was a quarter higher, and its work to part about 0.1 J/m² higher on three oxides and 1.0 higher on one nitride. So its values needn't be real chromium's.", "The pair was screened for reactions by a potential with no spin, which can miss this metal's."], "work_of_adhesion_J_per_m2": 1.82, "work_to_part_J_per_m2": 1.82, "work_to_part_before_sides_relax_J_per_m2": 2.47, "work_to_part_by_PET_MAD_J_per_m2": 1.75, "given_back_as_sides_relax_J_per_m2": {"film": 0.2, "ceramic": 0.45}, "contact_angle_degrees": 115, "metal_surface_energy_J_per_m2": 3.13, "ceramic_surface_energy_mean_of_both_faces_J_per_m2": 1.91, "first_layer_above_highest_ceramic_atom_angstrom": 1.72, "first_layer_to_nearest_ceramic_atom": {"Cr–O": {"least_angstrom": 1.91, "mean_angstrom": 2.62, "film_atoms": 18, "film_atoms_near_the_least": 8, "near_means_within_angstrom": 0.35}, "Cr–Hf": {"least_angstrom": 2.69, "mean_angstrom": 3.12, "film_atoms": 18, "film_atoms_near_the_least": 8, "near_means_within_angstrom": 0.35}}, "in_the_top_angstrom_of_a_cell_of_the_bare_face": "4 O and 2 Hf", "area_angstrom2": 114.2, "film_principal_strains": [0.0431, -0.0084], "angle_as_laid_between_film_shortest_in_plane_bond_and_face_shortest_repeat_degrees": 29.3, "k_mesh": [3, 2, 1], "electron_barrier_with_HSE06_edges_eV": 2.33, "ceramic_HSE06_gap_on_its_mesh_eV": 6.14, "barrier_range_over_the_middle_atoms_eV": 0.77, "barrier_definition": "The bulk's HSE06 conduction edge, lined up on the electrostatic potential at the slab's middle atoms, less the slab's r²SCAN+rVV10 Fermi level. The range is the span of those atoms' line-ups. That span is between single sites of a thin, relaxed slab, and isn't the mean's error. In 173 test designs the innermost atoms alone moved the mean by at most about 0.25 eV.", "bulk_HSE06_and_r2SCAN_edges_seconds_on_16_CPUs": 103, "crystals": ["HfO₂ is indexed in Pca21, with a = 5.230 Å, b = 5.018 Å, c = 5.045 Å, as DFT relaxed it. It started from the Materials Project's entry mp-685097, which PET-MAD relaxed first."], "structure_relaxed_by_PET_MAD": {"cell_angstrom": [[0.0, -10.09, 0.0], [11.317, -5.045, 0.0], [0.0, 0.0, 27.426]], "elements": ["O", "O", "Hf", "Hf", "Hf", "Hf", "O", "O", "O", "O", "O", "O", "O", "O", "O", "O", "O", "O", "Hf", "Hf", "Hf", "Hf", "O", "O", "O", "O", "Hf", "Hf", "Hf", "Hf", "O", "O", "O", "O", "O", "O", "O", "O", "O", "O", "O", "O", "Hf", "Hf", "Hf", "Hf", "O", "O", "O", "O", "Hf", "Hf", "Hf", "Hf", "O", "O", "O", "O", "O", "O", "O", "O", "O", "O", "O", "O", "Hf", "Hf", "Hf", "Hf", "O", "O", "O", "O", "Hf", "Hf", "Hf", "Hf", "O", "O", "O", "O", "O", "O", "O", "O", "O", "O", "O", "O", "Hf", "Hf", "Hf", "Hf", "O", "O", "Cr", "Cr", "Cr", "Cr", "Cr", "Cr", "Cr", "Cr", "Cr", "Cr", "Cr", "Cr", "Cr", "Cr", "Cr", "Cr", "Cr", "Cr", "Cr", "Cr", "Cr", "Cr", "Cr", "Cr", "Cr", "Cr", "Cr", "Cr", "Cr", "Cr", "Cr", "Cr", "Cr", "Cr", "Cr", "Cr", "Cr", "Cr", "Cr", "Cr", "Cr", "Cr", "Cr", "Cr", "Cr", "Cr", "Cr", "Cr", "Cr", "Cr", "Cr", "Cr", "Cr", "Cr", "Cr", "Cr", "Cr", "Cr", "Cr", "Cr", "Cr", "Cr", "Cr", "Cr", "Cr", "Cr", "Cr", "Cr", "Cr", "Cr", "Cr", "Cr"], "positions_angstrom": [[10.199, -9.206, 5.508], [10.199, -14.25, 5.508], [0.212, -8.022, 6.302], [0.212, -2.978, 6.302], [5.941, -9.956, 6.146], [5.941, -4.911, 6.146], [4.4, -8.933, 5.5], [4.4, -3.888, 5.5], [7.528, -8.741, 6.277], [7.528, -3.696, 6.277], [7.642, -6.174, 6.505], [7.642, -11.219, 6.505], [1.828, -9.152, 6.467], [1.828, -4.107, 6.467], [1.839, -6.641, 6.583], [1.839, -1.596, 6.583], [5.186, -6.652, 6.861], [5.186, -11.697, 6.861], [3.476, -7.803, 6.874], [3.476, -2.758, 6.874], [9.126, -9.978, 7.008], [9.126, -4.933, 7.008], [10.366, -6.66, 7.223], [10.366, -11.705, 7.223], [5.681, -9.193, 7.959], [5.681, -4.148, 7.959], [7.016, -7.485, 7.928], [7.016, -12.53, 7.928], [1.586, -10.247, 8.193], [1.586, -5.202, 8.193], [11.048, -9.111, 8.012], [11.048, -14.156, 8.012], [3.173, -8.876, 8.583], [3.173, -3.831, 8.583], [3.252, -6.34, 8.79], [3.252, -11.385, 8.79], [8.513, -8.822, 8.686], [8.513, -13.867, 8.686], [8.553, -6.32, 8.994], [8.553, -11.365, 8.994], [0.805, -6.847, 9.258], [0.805, -1.802, 9.258], [10.24, -7.563, 9.221], [10.24, -12.608, 9.221], [4.739, -10.086, 9.523], [4.739, -5.041, 9.523], [5.848, -6.874, 9.529], [5.848, -11.919, 9.529], [1.334, -9.366, 10.252], [1.334, -4.321, 10.252], [2.494, -7.618, 10.291], [2.494, -2.573, 10.291], [8.342, -10.035, 10.526], [8.343, -4.991, 10.526], [6.462, -9.317, 10.524], [6.462, -4.272, 10.524], [10.01, -8.823, 10.818], [10.01, -13.868, 10.818], [10.102, -6.276, 11.126], [10.102, -11.321, 11.127], [3.993, -8.881, 11.04], [3.993, -3.836, 11.04], [4.131, -6.377, 11.307], [4.13, -11.422, 11.306], [7.547, -6.561, 11.775], [7.547, -11.606, 11.774], [5.76, -7.675, 11.591], [5.76, -2.63, 11.591], [0.325, -10.08, 11.85], [0.326, -5.036, 11.85], [1.56, -6.746, 11.917], [1.56, -1.701, 11.917], [8.186, -9.129, 12.546], [8.187, -4.085, 12.546], [9.422, -7.504, 12.643], [9.422, -12.549, 12.643], [3.815, -10.288, 12.938], [3.815, -5.244, 12.939], [2.055, -9.292, 12.924], [2.055, -4.246, 12.924], [5.425, -9.135, 13.113], [5.426, -4.09, 13.112], [5.495, -6.631, 13.56], [5.495, -11.676, 13.559], [10.904, -8.726, 13.198], [10.904, -13.77, 13.199], [11.055, -6.217, 13.755], [11.058, -11.261, 13.758], [2.896, -6.444, 14.414], [2.896, -1.4, 14.413], [1.24, -7.632, 13.836], [1.239, -2.586, 13.834], [7.024, -10.355, 13.65], [7.024, -5.311, 13.651], [8.451, -6.739, 14.217], [8.453, -11.782, 14.216], [8.401, -16.452, 16.029], [4.856, -14.657, 16.103], [0.918, -13.378, 16.378], [9.908, -13.809, 16.053], [5.859, -12.02, 15.889], [2.069, -10.396, 15.978], [7.227, -19.45, 16.225], [3.591, -17.549, 15.978], [11.11, -20.962, 15.778], [9.908, -18.853, 16.052], [5.858, -17.064, 15.887], [2.071, -15.437, 15.978], [11.109, -15.92, 15.778], [7.229, -14.406, 16.225], [3.59, -12.506, 15.977], [8.402, -11.407, 16.03], [4.857, -9.612, 16.103], [0.918, -8.336, 16.381], [10.367, -17.346, 17.878], [6.595, -15.731, 17.94], [2.886, -13.952, 17.9], [11.626, -14.648, 18.0], [7.881, -12.815, 17.909], [4.114, -11.153, 17.874], [9.212, -20.141, 17.887], [5.354, -18.462, 17.918], [1.627, -16.688, 17.934], [7.88, -17.86, 17.908], [4.114, -16.198, 17.874], [11.628, -19.69, 17.999], [9.212, -15.096, 17.888], [5.354, -13.417, 17.917], [1.626, -11.646, 17.934], [6.595, -10.686, 17.94], [2.886, -8.906, 17.899], [10.368, -12.299, 17.878], [8.504, -16.522, 19.843], [4.732, -14.84, 19.843], [0.959, -13.159, 19.843], [9.762, -13.719, 19.843], [5.989, -12.038, 19.843], [2.217, -10.356, 19.843], [7.247, -19.324, 19.843], [3.474, -17.643, 19.843], [11.019, -21.006, 19.843], [9.762, -18.764, 19.844], [5.989, -17.082, 19.844], [2.217, -15.401, 19.844], [11.019, -15.961, 19.844], [7.247, -14.28, 19.844], [3.474, -12.598, 19.844], [8.504, -11.477, 19.844], [4.732, -9.795, 19.844], [0.959, -8.114, 19.844], [10.39, -17.363, 21.926], [6.618, -15.681, 21.926], [2.846, -13.999, 21.926], [11.648, -14.56, 21.926], [7.875, -12.878, 21.926], [4.103, -11.197, 21.926], [9.133, -20.165, 21.926], [5.36, -18.484, 21.926], [1.588, -16.802, 21.926], [7.875, -17.923, 21.926], [4.103, -16.242, 21.926], [11.648, -19.605, 21.926], [9.133, -15.12, 21.926], [5.36, -13.439, 21.926], [1.588, -11.757, 21.926], [6.618, -10.636, 21.926], [2.846, -8.955, 21.926], [10.39, -12.318, 21.926]]}, "structure_relaxed_by_DFT": {"cell_angstrom": [[0.0, -10.09, 0.0], [11.317, -5.045, 0.0], [0.0, 0.0, 27.426]], "elements": ["O", "O", "Hf", "Hf", "Hf", "Hf", "O", "O", "O", "O", "O", "O", "O", "O", "O", "O", "O", "O", "Hf", "Hf", "Hf", "Hf", "O", "O", "O", "O", "Hf", "Hf", "Hf", "Hf", "O", "O", "O", "O", "O", "O", "O", "O", "O", "O", "O", "O", "Hf", "Hf", "Hf", "Hf", "O", "O", "O", "O", "Hf", "Hf", "Hf", "Hf", "O", "O", "O", "O", "O", "O", "O", "O", "O", "O", "O", "O", "Hf", "Hf", "Hf", "Hf", "O", "O", "O", "O", "Hf", "Hf", "Hf", "Hf", "O", "O", "O", "O", "O", "O", "O", "O", "O", "O", "O", "O", "Hf", "Hf", "Hf", "Hf", "O", "O", "Cr", "Cr", "Cr", "Cr", "Cr", "Cr", "Cr", "Cr", "Cr", "Cr", "Cr", "Cr", "Cr", "Cr", "Cr", "Cr", "Cr", "Cr", "Cr", "Cr", "Cr", "Cr", "Cr", "Cr", "Cr", "Cr", "Cr", "Cr", "Cr", "Cr", "Cr", "Cr", "Cr", "Cr", "Cr", "Cr", "Cr", "Cr", "Cr", "Cr", "Cr", "Cr", "Cr", "Cr", "Cr", "Cr", "Cr", "Cr", "Cr", "Cr", "Cr", "Cr", "Cr", "Cr", "Cr", "Cr", "Cr", "Cr", "Cr", "Cr", "Cr", "Cr", "Cr", "Cr", "Cr", "Cr", "Cr", "Cr", "Cr", "Cr", "Cr", "Cr"], "positions_angstrom": [[10.199, -9.206, 5.508], [10.199, -14.25, 5.508], [0.212, -8.022, 6.302], [0.212, -2.978, 6.302], [5.941, -9.956, 6.146], [5.941, -4.911, 6.146], [4.4, -8.933, 5.5], [4.4, -3.888, 5.5], [7.528, -8.741, 6.277], [7.528, -3.696, 6.277], [7.642, -6.174, 6.505], [7.642, -11.219, 6.505], [1.828, -9.152, 6.467], [1.828, -4.107, 6.467], [1.839, -6.641, 6.583], [1.839, -1.596, 6.583], [5.186, -6.652, 6.861], [5.186, -11.697, 6.861], [3.476, -7.803, 6.874], [3.476, -2.758, 6.874], [9.126, -9.978, 7.008], [9.126, -4.933, 7.008], [10.366, -6.66, 7.223], [10.366, -11.705, 7.223], [5.681, -9.193, 7.959], [5.681, -4.148, 7.959], [7.016, -7.485, 7.928], [7.016, -12.53, 7.928], [1.586, -10.247, 8.193], [1.586, -5.202, 8.193], [11.048, -9.111, 8.012], [11.048, -14.156, 8.012], [3.173, -8.876, 8.583], [3.173, -3.831, 8.583], [3.252, -6.34, 8.79], [3.252, -11.385, 8.79], [8.513, -8.822, 8.686], [8.513, -13.867, 8.686], [8.553, -6.32, 8.994], [8.553, -11.365, 8.994], [0.805, -6.847, 9.258], [0.805, -1.802, 9.258], [10.24, -7.563, 9.221], [10.24, -12.608, 9.221], [4.739, -10.086, 9.523], [4.739, -5.041, 9.523], [5.848, -6.874, 9.529], [5.848, -11.919, 9.529], [1.342, -9.377, 10.228], [1.342, -4.332, 10.228], [2.498, -7.625, 10.292], [2.498, -2.58, 10.292], [8.345, -10.035, 10.541], [8.345, -4.99, 10.541], [6.47, -9.319, 10.497], [6.47, -4.274, 10.497], [10.026, -8.831, 10.802], [10.026, -13.876, 10.802], [10.105, -6.286, 11.094], [10.105, -11.33, 11.094], [4.004, -8.866, 11.024], [4.004, -3.822, 11.024], [4.134, -6.354, 11.304], [4.134, -11.399, 11.304], [7.56, -6.573, 11.767], [7.56, -11.618, 11.767], [5.761, -7.662, 11.594], [5.761, -2.617, 11.593], [0.317, -10.09, 11.852], [0.317, -5.045, 11.852], [1.562, -6.753, 11.882], [1.562, -1.708, 11.882], [8.221, -9.164, 12.533], [8.221, -4.119, 12.533], [9.444, -7.502, 12.644], [9.444, -12.547, 12.644], [3.846, -10.269, 12.958], [3.846, -5.224, 12.958], [2.07, -9.286, 12.875], [2.07, -4.242, 12.875], [5.5, -9.144, 13.044], [5.5, -4.099, 13.044], [5.502, -6.625, 13.533], [5.502, -11.67, 13.532], [10.91, -8.752, 13.199], [10.91, -13.797, 13.199], [11.036, -6.25, 13.66], [11.036, -11.295, 13.661], [2.892, -6.461, 14.359], [2.892, -1.416, 14.359], [1.251, -7.628, 13.77], [1.251, -2.582, 13.77], [7.06, -10.378, 13.65], [7.06, -5.333, 13.65], [8.45, -6.787, 14.213], [8.45, -11.832, 14.213], [8.418, -16.536, 16.094], [4.757, -14.834, 16.155], [0.93, -13.24, 16.381], [9.755, -13.798, 16.078], [5.914, -12.132, 15.877], [2.175, -10.375, 15.988], [7.206, -19.403, 16.269], [3.42, -17.676, 16.004], [11.023, -21.159, 15.84], [9.756, -18.843, 16.078], [5.914, -17.177, 15.876], [2.175, -15.42, 15.988], [11.023, -16.114, 15.84], [7.206, -14.358, 16.269], [3.42, -12.631, 16.004], [8.418, -11.492, 16.094], [4.757, -9.789, 16.155], [0.93, -8.195, 16.381], [10.333, -17.409, 18.203], [6.592, -15.749, 18.224], [2.837, -14.063, 18.219], [11.614, -14.659, 18.202], [7.839, -12.906, 18.191], [4.079, -11.254, 18.161], [9.132, -20.222, 18.193], [5.31, -18.516, 18.196], [1.566, -16.826, 18.209], [7.839, -17.95, 18.191], [4.079, -16.299, 18.161], [11.614, -19.704, 18.202], [9.132, -15.178, 18.193], [5.31, -13.472, 18.196], [1.566, -11.781, 18.209], [6.592, -10.704, 18.224], [2.837, -9.019, 18.219], [10.333, -12.364, 18.203], [8.477, -16.572, 20.287], [4.705, -14.89, 20.287], [0.932, -13.208, 20.287], [9.735, -13.769, 20.287], [5.962, -12.087, 20.287], [2.19, -10.406, 20.287], [7.22, -19.374, 20.287], [3.447, -17.693, 20.287], [10.992, -21.056, 20.287], [9.735, -18.814, 20.287], [5.962, -17.132, 20.287], [2.19, -15.451, 20.287], [10.992, -16.011, 20.287], [7.22, -14.33, 20.287], [3.447, -12.648, 20.287], [8.477, -11.527, 20.287], [4.705, -9.845, 20.287], [0.932, -8.164, 20.287], [10.363, -17.412, 22.37], [6.591, -15.731, 22.37], [2.819, -14.049, 22.37], [11.621, -14.61, 22.37], [7.848, -12.928, 22.37], [4.076, -11.247, 22.37], [9.106, -20.215, 22.37], [5.334, -18.534, 22.37], [1.561, -16.852, 22.37], [7.848, -17.973, 22.37], [4.076, -16.292, 22.37], [11.621, -19.655, 22.37], [9.106, -15.17, 22.37], [5.334, -13.489, 22.37], [1.561, -11.807, 22.37], [6.591, -10.686, 22.37], [2.819, -9.004, 22.37], [10.363, -12.368, 22.37]]}, "run_times": ["search of a film's placings with PET-MAD (168 atoms): 192 s on 16 vCPUs (Intel Xeon).", "r²SCAN+rVV10 relaxation of a slab in our DFT code (168 atoms): 1,282 s on 60 vCPUs (AMD EPYC).", "r²SCAN+rVV10 relaxation of a slab in our DFT code, 5 runs (72 to 96 atoms): 139 to 415 s each on 16 vCPUs (AMD EPYC).", "r²SCAN+rVV10 levels of a slab in our DFT code (168 atoms): 420 s on 60 vCPUs (Intel Xeon)."]}